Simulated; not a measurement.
{"formula": "Rb2K2F5", "space_group": "Cmce", "property": "band gap", "method": {"name": "HSE06, without phonons or spin–orbit coupling", "program": "dft", "known_error": "We have no test on such magnets, and in our tests on 44 magnetic insulators of 3d metals HSE06 missed the measured gap by 0.7 eV on average."}, "notes": ["The least direct gap is taken within one spin.", "HSE06's band edges were sought on its k-mesh, at points where the ground state's bands lie at or near their edges, and where its own levels pointed to a narrower gap. So a place that symmetry doesn't fix is usually taken from those bands, and is only rough.", "Coordinates of k are in the reciprocal axes of the conventional cell.", "The remaining notes are on the crystal's structure and ground state.", "r²SCAN can give a metal moments that are too large, or that the real one lacks, and can choose the wrong order."], "caution": "The crystal's structure or ground state is in some doubt; see the notes after the results.", "values": {"band_gap_eV": 0.06, "gap_type": "indirect, but nearly direct", "valence_top_at": "zone-boundary point k = (1, 0, 0)", "conduction_bottom_at": "near k = (0, 0.5, 0.25)", "least_direct_gap_eV": 0.09, "least_direct_gap_at": "near k = (0, 0.44, 0)", "sizes_of_the_largest_moments_within_atomic_spheres_μB": {"F": 0.25}}, "structure": {"cell": {"a": 13.905, "b": 7.055, "c": 7.077}, "sites": [["Rb", "8d", 0.1939, 0, 0], ["K", "8f", 0, 0.1633, 0.3367], ["F", "4a", 0, 0, 0], ["F", "16g", 0.1293, 0.1346, 0.6346]], "relaxed_in": "r²SCAN", "starting_structure": "a calculated one from the Alexandria database"}, "ground_state": {"method": "r²SCAN", "program": "dft", "energy_above_hull_meV_per_atom": 55, "band_gap_eV": 0.0, "magnetic_order": "ferromagnetic", "kind_of_order_is_decided_in_this_method": false}, "notes_on_the_results": {"notes": ["Both edges belong to the minority spin.", "The remaining notes are on the crystal's structure and ground state.", "The magnetic order is undecided, since the lowest states are too close to rank with confidence.", "The crystal's carriers and moments are those of holes in its anions' p bands. A functional without exact exchange spreads such holes too far, and so can a hybrid on the same symmetric structure. A real crystal would probably trap them, on single anions or in bonds between two, and not be a magnetic metal."]}, "run_times": {"this_property": ["HSE06 single point with band energies, 2 runs (18 atoms, 48 k-points, spin-polarised): 1.7 min (bands at 6 k-points) and 2.2 min (bands at 7 k-points) on 16 vCPUs (Intel Xeon)."]}}